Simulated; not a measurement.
{"what": "Modifying a surface, as before an etch: added O, on bare Cu(110)", "coverage": "6 O atoms in the cell, which is 8.4 per nm², or 3/4 for each (1×1) cell of the unreconstructed face", "series": "The coverage changes, through 1, 2, 4, 6, 8, 12 and 16 in the cell.", "method": "Plane-wave PAW DFT in our DFT code, with a smooth cutoff centred on 570 eV, a Γ-centred 3×5 mesh, a dipole correction, and Gaussian smearing of 0.2 eV, extrapolated to zero. Slabs and gases were relaxed in r²SCAN+rVV10. RPBE and rev-vdW-DF2 are single points on the r²SCAN+rVV10 structures and lattice, and of those only rev-vdW-DF2 has dispersion. The cell keeps the untreated lattice, so a modified layer can be strained. Energies have no zero-point, thermal or spin–orbit terms, and none is a barrier. Each slab's energy had a search for lower electronic states, spin-polarised ones included. Each gas is the lowest of a few shapes, in each functional's own lowest spin, which needn't be the measured ground state.", "starting_surface": "Cu₆₄, over 71.7 Å². The slab was cut from the bulk crystal, with 8 atomic layers. The lowest 3 are held at the bulk's places.", "search": "Basin hopping with short anneals, on the learned potentials PET-MAD-XS and PET-MAD-S (1.6), which have no spin, tried 5,323 structures, with the added atoms on the surface, in its bonds and beneath it. From the lowest, 200 more were tried on another learned potential. The lowest structures at a lower coverage (repeated at other sites) and with other added elements were also tried here, first on a learned potential. The surface's own atoms could move, but none was added or lost. A structure didn't count if a molecule had come off, if two like added atoms had bonded, if one lay among the held atoms, or if it stood over 6 Å above the starting top. DFT calculated 20 of them and relaxed 6, with PET-MAD-S choosing the optimiser's steps. DFT ranked them without spin, apart from the few that had a search for lower states, and then tried 17 of the others again with spin. The lowest in this cell needn't be the real surface's form, nor one that it can reach.", "known_errors": "This kind's check against measurements passed for structures, and missed for energies and levels. In r²SCAN+rVV10, 25 bond lengths of adatoms on metals, Si and Ge were off by a mean 1.3% (0.03 Å), and the commonest site was right in all 30 layers, though for I on Ni(100) the lowest structure was a rebuilt one, and not the measured overlayer. It overbound H, O, Cl and I on metals by a mean 12% of the bond to the free atom (0.41 eV in 14 cases, against a mark of 8%), and by 28% in the four with a halogen. On those 14, rev-vdW-DF2 erred by 12% and RPBE by 5%. They take the lowest calculated coverage, which can be below the measured one. In r²SCAN+rVV10, eight changes of a work function, ionisation energy or electron affinity were off by a mean 38% (0.51 eV, against a mark of 25%), and 11 of 12 measured signs were right. The largest error was 87% (2.6 eV), for O on diamond, where the search found a rebuilt layer that the real surface needn't have. Against nine measured enthalpies of reactions among main-group gases, the bare electronic energies were off by a mean 2% (0.16 eV) in r²SCAN+rVV10, 8% in RPBE, 5% in rev-vdW-DF2 and 2% in HSE06. Against four of tungsten's fluorides, which also lack spin–orbit coupling, r²SCAN+rVV10 overbound by a mean 7% (0.9 eV). Removal energies haven't been checked against measurements, and aren't etch rates. They can jump by several eV between coverages, with how well the hole heals. Of about 1,600 whose remaining atoms another calculation also reached, a fifth were over 10% lower with the rest in its lowest known form. RPBE's removal energies can be far below the others'. In one test each on Si, TiN and HfO₂, relaxing the slabs in RPBE at its own volume raised them by 1, 5 and 19% (up to 0.65 eV), which closed under a fifth of that difference. A second search, twice as hard and from another seed, ended over 0.05 eV a cell above or below the first in 3 of 78 plain overlayers, and in 33 of 76 rebuilt layers. Those 33 differed by a median 3% of the mean reaction energy (0.04 eV), and four by over 10%. On the same structures and one k-point, VASP differed from our DFT code by a mean 0.7% in both 173 reaction energies (0.01 eV) and 100 removal energies (0.03 eV). Lower structures can still have been missed. A rebuilt layer's shift of levels depends on the structure that its search ended in, which all the methods share. In 76 such layers a second search moved it by a mean 22% (0.24 eV) in r²SCAN+rVV10, and by up to 2 eV, with a change of sign. It moved 78 plain overlayers' shifts by a mean 4%, and seven of those by 0.05 to 0.5 eV.", "lowest_structure_in_r²SCAN+rVV10": "Back bonds broken in the cell: 6. Added atoms that lie beneath a neighbour: 0. Atoms other than H, N, O, S and halogens that lie over 1.2 Å from the starting places that they best match: 2 Cu (up to 2.0 Å).", "reaction_energies_eV (negative is downhill)": [{"reaction": "1/2 O₂(g) → O(surface)", "mean_from_the_starting_surface": {"r²SCAN+rVV10": -2.08, "RPBE": -1.38, "rev-vdW-DF2": -1.87}, "methods_on_its_sign": "they agree", "mean_from_4_to_6_in_the_cell": {"r²SCAN+rVV10": -1.86, "RPBE": -1.12, "rev-vdW-DF2": -1.7}}, {"reaction": "O(g) → O(surface)", "mean_from_the_starting_surface": {"r²SCAN+rVV10": -4.92, "RPBE": -4.28, "rev-vdW-DF2": -4.95}, "methods_on_its_sign": "they agree"}, {"reaction": "H₂O(g) → O(surface) + H₂(g)", "mean_from_the_starting_surface": {"r²SCAN+rVV10": 0.4, "RPBE": 0.98, "rev-vdW-DF2": 0.55}, "methods_on_its_sign": "they agree"}], "taking_off_an_atom": {"about": "The energy to take one atom of the surface into the gas, alone or with ligands from within 5 Å. PET-MAD-S ranked up to 12 unlike atoms that have enough within that reach, mostly with only their own and the nearest others, and DFT relaxed what the easiest of those left behind. That had no further search, so each value is an upper bound on its reaction's energy in this cell. A lone atom was taken from a modified site. Bonds and moves are net changes, since a like atom can drop into the hole. Only these products were tried.", "from_this_surface": [{"leaves_as": "Cu(g)", "its_unpaired_electrons_in_r²SCAN+rVV10": 1, "energy_eV": {"r²SCAN+rVV10": 4.11, "RPBE": 2.96, "rev-vdW-DF2": 3.6}, "methods_on_the_sign": "they agree", "bonds_cut": {"Cu–Cu": 2, "Cu–O": 2}, "net_bonds_gained_by_the_rest": {"Cu–O": 2}, "atoms_tried": 5, "largest_move_of_the_rest_Å": 0.5}, {"leaves_as": "CuO(g)", "its_unpaired_electrons_in_r²SCAN+rVV10": 1, "energy_eV": {"r²SCAN+rVV10": 5.81, "RPBE": 3.99, "rev-vdW-DF2": 5.12}, "methods_on_the_sign": "they agree", "bonds_cut": {"Cu–Cu": 2, "Cu–O": 4}, "its_ligands": "It had 1 of its 1 ligand already.", "atoms_tried": 6, "largest_move_of_the_rest_Å": 0.64}], "from_the_starting_surface": [{"leaves_as": "Cu(g)", "its_unpaired_electrons_in_r²SCAN+rVV10": 1, "energy_eV": {"r²SCAN+rVV10": 4.51, "RPBE": 3.31, "rev-vdW-DF2": 3.91}, "methods_on_the_sign": "they agree", "bonds_cut": {"Cu–Cu": 7}, "atoms_tried": 3, "largest_move_of_the_rest_Å": 0.06}]}, "the_modified_layer": {"about": "All in r²SCAN+rVV10, as means over each group. For the surface's own atoms, two numbers are the values before and after the modification. Bonds are judged by distance. A back bond joins two of the starting surface's atoms, other than H and terminal groups, and counts as broken once it's 25% longer or another atom has gone into it. ICOHP (more negative for a stronger covalent bond, and not a bond energy) and the bond order ICOBI come from our DFT code's own, still provisional projection, and compare only between bonds of the same elements. Bader's charges are left out where their basins are in doubt. Löwdin's depend on the projection, and show only trends.", "added_atoms": [{"atoms": "6 O, bonded to 4 Cu", "height_over_those_Å": 0.76, "Bader_charge_e": -1.1, "Löwdin_charge_e": -1.03, "O–Cu": {"length_Å": 1.918, "range_Å": [1.78, 2.12], "ICOHP_eV": -2.31, "ICOBI": 0.29}}], "lowest_and_highest_added_atom_over_the_starting_top_Å": [0.4, 0.77], "mean_distance_to_the_nearest_like_added_atom_Å": {"O": 3.23}, "the_surface's_atoms": [{"atoms": "8 Cu, bonded to 1 O of the added atoms", "rise_Å": -0.07, "Bader_charge_e": [-0.01, 0.19], "change_of_Löwdin_charge_e": 0.15, "back_bonds_an_atom": {"before": 11.0, "kept": 10.5, "broken": 0.5}, "kept_back_bonds": {"to": "Cu", "length_Å": [2.512, 2.543], "ICOHP_eV": [-0.84, -0.75], "ICOBI": [0.112, 0.103]}}, {"atoms": "8 Cu, bonded to 2 O of the added atoms", "rise_Å": 0.44, "Bader_charge_e": [0.0, 0.62], "change_of_Löwdin_charge_e": 0.51, "back_bonds_an_atom": {"before": 7.0, "kept": 6.2, "broken": 0.8}, "kept_back_bonds": {"to": "Cu", "length_Å": [2.476, 2.712], "ICOHP_eV": [-0.94, -0.42], "ICOBI": [0.143, 0.063]}}], "broken_back_bonds_in_the_cell": 6}, "levels_eV": {"work_function_before_and_after": {"r²SCAN+rVV10": [4.54, 4.82], "RPBE": [4.3, 4.52], "rev-vdW-DF2": [4.73, 5.01]}, "its_change": {"r²SCAN+rVV10": 0.28, "RPBE": 0.22, "rev-vdW-DF2": 0.29}}, "other_structures": {"others_that_r²SCAN+rVV10_relaxed_to_within_0.01_to_0.2_eV_a_cell": 0, "some_with_other_sites_or_bonds (which needn't be the next lowest)": [{"r²SCAN+rVV10_energy_above_this_one_eV_a_cell": 0.23, "added_atoms": "3 O bonded to 3 Cu; 3 O bonded to 4 Cu. Broken bonds of the surface's own: 11. New ones: 4."}, {"r²SCAN+rVV10_energy_above_this_one_eV_a_cell": 0.84, "added_atoms": "4 O bonded to 4 Cu; 2 O bonded to 3 Cu. Broken bonds of the surface's own: 0."}]}, "structure": {"about": "Relaxed in r²SCAN+rVV10, in Cartesian Å, and without its 32 deepest atoms.", "cell": [[10.07, 0.0, 0.0], [0.0, 7.121, 0.0], [0.0, 0.0, 28.0]], "added": ["O 5.72 1.78 11.49", "O 5.73 5.34 11.49", "O 9.37 5.33 11.49", "O 9.37 1.79 11.49", "O 2.52 5.34 11.13", "O 2.52 1.78 11.13"], "others": ["Cu 7.55 5.34 11.60", "Cu 7.55 1.78 11.60", "Cu 9.73 7.12 11.05", "Cu 5.38 3.56 11.05", "Cu 2.51 7.12 11.01", "Cu 2.51 3.56 11.01", "Cu 5.33 7.12 11.00", "Cu 9.77 3.56 11.00", "Cu 3.82 1.78 9.59", "Cu 3.82 5.34 9.59", "Cu 1.22 5.34 9.58", "Cu 1.22 1.78 9.58", "Cu 8.81 1.78 9.45", "Cu 8.81 5.34 9.45", "Cu 6.30 5.34 9.45", "Cu 6.30 1.78 9.45", "Cu 2.52 3.56 8.31", "Cu 2.52 7.12 8.31", "Cu 5.02 3.56 8.30", "Cu 5.02 7.12 8.30", "Cu 0.01 3.56 8.30", "Cu 0.01 7.12 8.30", "Cu 7.55 3.56 8.25", "Cu 7.55 7.12 8.25", "Cu 3.78 1.78 7.06", "Cu 3.78 5.34 7.06", "Cu 1.26 1.78 7.06", "Cu 1.26 5.34 7.06", "Cu 8.81 1.78 7.02", "Cu 6.29 5.34 7.02", "Cu 6.29 1.78 7.02", "Cu 8.81 5.34 7.02"]}, "run_times": ["r²SCAN+rVV10 relaxation of the starting surface in our DFT code, with other functionals' single points (64 atoms): 1,625 s on 16 vCPUs (AMD EPYC).", "r²SCAN+rVV10 relaxations of a gas in our DFT code, with other functionals' single points, 6 runs (1 to 3 atoms): 29 to 800 s each on 8 vCPUs (AMD EPYC).", "relaxations with the treatment undone, on the learned potential PET-MAD-S (1.6): 21 s on 32 vCPUs (Intel Xeon).", "r²SCAN+rVV10 relaxations of the surfaces that products leave behind, in our DFT code, with other functionals' single points, 2 runs (63 to 69 atoms): 877 to 4,337 s each on 32 vCPUs (AMD EPYC, Intel Xeon).", "basin hopping on the learned potentials PET-MAD-XS and PET-MAD-S (1.6), 2 runs (70 atoms): 634 to 773 s each on 16 vCPUs (AMD EPYC, Intel Xeon).", "random changes to structures, with no calculation: 10 s on 4 vCPUs (Intel Xeon).", "relaxations with a learned potential, and not DFT, 3 runs (70 atoms): 1 to 46 s each on one shared H100.", "r²SCAN+rVV10 relaxations of a coverage's candidates in our DFT code, with other functionals' single points, 2 runs (70 atoms): 2,709 to 12,821 s each on 32 vCPUs (AMD EPYC, Intel Xeon)."]}